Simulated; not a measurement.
{"compound": "Cu2(C7H12N3)2", "formula": "C14H24Cu2N6", "g_per_mol": 403.5, "ligands_with_charges_guessed_from_their_bond_lengths": {"C7H12N3": "C1CN=C2[N-]CCCN2C1, bound by 2 N to 2 metal atoms"}, "crystal": "The start is a measured structure (at 213 K, F. Albert Cotton et al., 1998, doi:10.1021/ic980137e; COD 4322930). As it's used here, it's in P2_1/c and is made of molecules, with 2 C14H24Cu2N6 in a primitive cell.", "method": "Plane-wave PAW DFT in VASP 6.6.1, at 520 eV, without spin–orbit coupling. rev-vdW-DF2 relaxed the crystal, with its cell and in its starting symmetry unless a mode at Γ proved clearly unstable, and the free molecule. r²SCAN-D4, r²SCAN+rVV10 and, in all but the dearest crystals, PBE0-D4 are single points on those structures. The compound is taken to stay this crystal and to evaporate whole: melting, other crystal forms, the loss of a ligand and decomposition weren't calculated, so a value doesn't show that it can be sublimed. Each molecule is in a cube that keeps it over 9 Å from its images, with a dipole correction. The crystal's k-mesh is 2×2×2 for its energies, in a primitive cell of 7.3×8.6×12.3 Å. PBE0's exact exchange is cut off at 7 Å in both phases. No other size of molecule was tried in the vapour. Every method shares rev-vdW-DF2's harmonic vibrations. The crystal has no thermal expansion or disorder, which overstates the entropy of sublimation and the pressure. The gas is ideal, with one conformer and any mirror image. Above its melting point the real pressure is the liquid's, which is lower. The vibrations come from finite differences, of 0.007 Å in the gas and 0.015 Å in the crystal, in a cell of 184 atoms at one k-point, with Phonopy and no dipole–dipole correction. Imaginary modes count as real, and none as under 8 cm⁻¹.", "known_errors": ["In a check against measurements, rev-vdW-DF2 met our marks for enthalpies and temperatures, but missed our mark for changes between like compounds. They're mostly halides, carbonyls, cyclopentadienyls and β-diketonates, with no amide or alkoxide. Some vibrations, single points and gases' shapes were redone after its first scores.", "On 69 measured crystals the enthalpy's mean error was 13% in rev-vdW-DF2, 13% in r²SCAN-D4, 19% in r²SCAN+rVV10 and 11% in PBE0-D4, with biases of +8%, +3%, +17% and +3%. Part of that is the measurements', as two of one compound differ by 13% on average, in the 39 that have several. In rev-vdW-DF2 the change between 92 like pairs was off by 14 kJ/mol (81% of its mean size), with the right sign in 40 of the 53 changes of 10 kJ/mol or more.", "On 29, the kelvins at which a measured pressure is reached were off by 8%, 12%, 8% and 12%, in that order of methods, and the pressures by a mean 1.0, 1.6, 1.0 and 1.7 powers of ten. For the 16 metal-organics, hypothetical packings included, log10 of the calculated pressure over the measured one averaged +1.2, +1.9, +0.1 and +2.4, and 9 M(acac)3's entropies of sublimation were 12 to 20% too high, which r²SCAN+rVV10's high enthalpies offset.", "Hypothetical packings were off by 24% in 25 enthalpies and 15% in 6 temperatures, in rev-vdW-DF2. The worst temperature, ZrBr4's, was off by -44%.", "A second DFT program, our DFT code, repeated 44 early crystals' static energies on the same structures. It differed by a mean 1.5% in r²SCAN+rVV10, but was always lower in rev-vdW-DF2: by 4 to 7% for compounds with carbon, and by up to 18% for halides.", "In small crystals, 680 eV (six tested) or finer grids (five) moved the static energies by 0.6% at most. Another 3 Å on the least vacuum and the mesh's least repeat (eleven) moved them by up to 0.3%, or 2% in SbI3. A larger cell for the vibrations moved six crystals' entropies by up to 1.6%, and their lowest optical modes by up to 7%, but in 39 whose first cell had forces of over 0.04 eV/Å it moved the entropy by up to 6%, and in 17 of those a low mode by 10 to 58%. ", "For a random 30 early molecules of over 35 atoms, a longer search of the gas's shapes, from another seed, gained at most 0.6 kJ/mol (0.3% of the static energy). "], "spin": {"net_unpaired_electrons": "0", "about": "No other spin of the crystal's own molecule was calculated. The monomer's spin was chosen separately."}, "sublimation": [{"change": "Cu2(C7H12N3)2, crystal → Cu2(C7H12N3)2, gas", "static_energy_kJ_per_mol": {"rev-vdW-DF2": 170.2, "r²SCAN-D4": 171.4, "r²SCAN+rVV10": 187.8, "PBE0-D4": 161.7, "range": "26.1 kJ/mol, 15% of their mean size"}, "enthalpy_at_298_K_kJ_per_mol": {"rev-vdW-DF2": 168.0, "r²SCAN-D4": 169.1, "r²SCAN+rVV10": 185.5, "PBE0-D4": 159.4, "range": "26.1 kJ/mol, 15% of their mean size"}, "entropy_at_298_K_and_1_bar_J_per_mol_K": 238, "zero_point_change_kJ_per_mol": -1.1}, {"change": "1/2 Cu2(C7H12N3)2, crystal → CuC7H12N3 (the monomer), gas", "static_energy_kJ_per_mol": {"rev-vdW-DF2": 308.1, "r²SCAN-D4": 324.9, "r²SCAN+rVV10": 334.8, "PBE0-D4": 297.6, "range": "37.2 kJ/mol, 12% of their mean size"}, "enthalpy_at_298_K_kJ_per_mol": {"rev-vdW-DF2": 301.7, "r²SCAN-D4": 318.5, "r²SCAN+rVV10": 328.4, "PBE0-D4": 291.2, "range": "37.2 kJ/mol, 12% of their mean size"}, "entropy_at_298_K_and_1_bar_J_per_mol_K": 219, "zero_point_change_kJ_per_mol": -6.3}], "vapour_pressure_over_the_crystal": {"°C": [25, 250, 300, 350], "log10_Pa": {"r²SCAN-D4": [-12.2, 0.4, 1.9, 3.1], "r²SCAN+rVV10": [-15.1, -1.2, 0.4, 1.7], "PBE0-D4": [-10.5, 1.4, 2.7, 3.9]}, "K_at_which_it_is_133_Pa_(1_Torr)": {"rev-vdW-DF2": 580, "r²SCAN-D4": 584, "r²SCAN+rVV10": 642, "PBE0-D4": 549, "range": "93 K, 16% of their mean size"}, "share_of_the_molecules_there": {"Cu2(C7H12N3)2": {"rev-vdW-DF2": 1.0, "r²SCAN-D4": 1.0, "r²SCAN+rVV10": 1.0, "PBE0-D4": 1.0}, "CuC7H12N3 (the monomer)": {"rev-vdW-DF2": 9.8e-14, "r²SCAN-D4": 4.8e-15, "r²SCAN+rVV10": 2.7e-13, "PBE0-D4": 3.3e-14}}}, "parts_of_the_first_static_energy_kJ_per_mol": {"parting_the_rigid_molecules_in_rev-vdW-DF2": 174.1, "their_relaxing_in_the_gas_in_rev-vdW-DF2": -3.9, "the_D4_term_of_r²SCAN-D4": 99.1, "the_D4_term_of_PBE0-D4": 166.9}, "in_rev-vdW-DF2": {"mean_bonds_Å": {"measured": {"Cu–N": 1.862, "Cu to Cu (bridged, and perhaps no bond)": 2.453}, "relaxed_crystal": {"Cu–N": 1.862, "Cu to Cu (bridged, and perhaps no bond)": 2.444}, "gas": {"Cu–N": 1.861, "Cu to Cu (bridged, and perhaps no bond)": 2.425}}, "crystal": {"density_g_per_cm3": 1.752, "short_contacts_between_molecules_Å": {"H···H": 2.16, "C···H": 2.76, "N···H": 2.84, "Cu···C": 3.54}, "lowest_optical_modes_at_Γ_cm-1": "27 27 36 42 47 48 70 76 77 79 83 85", "space_group": "P2_1/c", "hall_symbol": "-P 2ybc", "cell_Å_and_degrees": [7.256, 12.288, 8.587, 90.0, 92.756, 90.0], "fractional_sites": "Cu 0.1417 0.5530 0.5199; N 0.2461 0.4361 0.6308; N 0.9735 0.3354 0.5941; N 0.2368 0.2523 0.7134; C 0.1517 0.3420 0.6455; C 0.4420 0.4357 0.6772; C 0.8759 0.2353 0.6300; C 0.4106 0.2580 0.8063; C 0.1665 0.1412 0.6934; C 0.4760 0.3747 0.8301; C 0.9912 0.1366 0.5894; H 0.5275 0.3982 0.5866; H 0.4889 0.5206 0.6881; H 0.8464 0.2309 0.7561; H 0.7420 0.2356 0.5640; H 0.3906 0.2171 0.9191; H 0.5165 0.2105 0.7467; H 0.2770 0.0906 0.6455; H 0.1394 0.1072 0.8099; H 0.6237 0.3755 0.8673; H 0.3985 0.4151 0.9214; H 0.9182 0.0599 0.6118; H 0.0217 0.1401 0.4646"}, "gas": {"Cu2(C7H12N3)2": {"search": "The learned potential OrbMol-v2 relaxed 8 shaken starts, with any groups turned, and no other isomer tried. DFT relaxed the shape that it has in the crystal's start, and the potential's lowest. They ended within 0.3 kJ/mol.", "ligand_atoms_at_bonding_distance": "Cu has 2 N (×2)", "dipole_D": 0.0, "symmetry_within_0.3_Å": {"symmetry_number": 2}, "lowest_modes_cm-1": "13 27 54 80 87 88 95 98 119 130 139 151", "structure_Å": "Cu -0.590 -0.152 1.049; Cu 0.590 0.152 -1.049; N -1.597 -1.490 0.237; N -0.484 -1.173 -1.794; N 0.484 1.173 1.794; N 1.597 1.490 -0.237; N -2.191 -2.803 -1.639; N 2.191 2.803 1.639; C -1.415 -1.811 -1.059; C 1.415 1.811 1.059; C -2.512 -2.320 1.013; C -0.442 -1.460 -3.223; C 0.442 1.460 3.223; C 2.512 2.320 -1.013; C -3.408 -3.331 -1.032; C -1.873 -3.426 -2.920; C 1.873 3.426 2.920; C 3.408 3.331 1.032; C -3.790 -2.567 0.222; C -0.531 -2.963 -3.456; C 0.531 2.963 3.456; C 3.790 2.567 -0.222; H -2.048 -3.296 1.276; H -2.727 -1.804 1.960; H -1.274 -0.955 -3.762; H 0.495 -1.053 -3.631; H 1.274 0.955 3.762; H -0.495 1.053 3.631; H 2.048 3.296 -1.276; H 2.727 1.804 -1.960; H -4.218 -3.294 -1.786; H -3.251 -4.403 -0.789; H -1.893 -4.526 -2.787; H -2.675 -3.181 -3.647; H 1.893 4.526 2.787; H 2.675 3.181 3.647; H 4.218 3.294 1.786; H 3.251 4.403 0.789; H -4.527 -3.147 0.800; H -4.242 -1.595 -0.036; H -0.449 -3.221 -4.524; H 0.295 -3.456 -2.917; H 0.449 3.221 4.524; H -0.295 3.456 2.917; H 4.527 3.147 -0.800; H 4.242 1.595 0.036"}, "CuC7H12N3 (the monomer)": {"search": "The learned potential OrbMol-v2 relaxed 16 shaken starts, with its groups turned and its ligands swung about the metal. DFT relaxed the shape that it has in the crystal's start, and the potential's lowest. They ended within 0.3 kJ/mol.", "net_unpaired_electrons": 0, "ligand_atoms_at_bonding_distance": "Cu has 2 N", "dipole_D": 1.62, "symmetry_within_0.3_Å": {"symmetry_number": 2, "is_chiral": true}, "lowest_modes_cm-1": "77 93 104 134 150 164 250 306 314 389 443 470", "structure_Å": "Cu 1.652 1.255 0.209; N 0.975 -0.421 -0.608; N -0.249 0.972 0.699; N -1.299 -0.987 -0.164; C -0.212 -0.161 -0.027; C 1.174 -1.693 -1.265; C -1.261 -2.165 -1.023; C -1.515 1.434 1.222; C -2.550 -0.729 0.542; C -0.101 -2.099 -2.008; C -2.346 0.241 1.699; H 1.448 -2.495 -0.543; H 2.017 -1.603 -1.969; H -2.224 -2.228 -1.564; H -1.183 -3.080 -0.399; H -2.096 2.003 0.461; H -1.325 2.128 2.056; H -2.941 -1.695 0.912; H -3.303 -0.328 -0.167; H 0.016 -3.078 -2.502; H -0.314 -1.347 -2.785; H -3.327 0.563 2.084; H -1.806 -0.263 2.518"}}}, "doubts": ["Some of these results are doubtful; see the notes after them."], "notes_on_the_results": {"doubts": ["Free Cu2(C7H12N3)2 has 1 mode under 15 cm⁻¹ in size. Unless it's only a group's turning, such a mode swings too far in the harmonic model, and each may overstate the pressure two to four times."]}, "run_times": ["r²SCAN single point on a molecule, to choose its spin, in VASP, 3 runs (23 to 46 atoms): 51 to 103 s each on 16 vCPUs (AMD EPYC, Intel Xeon).", "rev-vdW-DF2 relaxation of a crystal and its cell in VASP (92 atoms): 583 s on 16 vCPUs (AMD EPYC).", "rev-vdW-DF2 force constants of a crystal by finite differences in VASP, 2 runs (184 atoms): 5,935 to 5,949 s each on 16 vCPUs (AMD EPYC).", "phonons and free energies from the force constants, in Phonopy (92 atoms): 3 s on 4 vCPUs (Intel Xeon).", "single points on a crystal, up to r²SCAN+rVV10, in VASP (92 atoms): 333 s on 16 vCPUs (AMD EPYC).", "single points on a crystal, up to PBE0, in VASP (92 atoms): 4,887 s on 16 vCPUs (AMD EPYC).", "rev-vdW-DF2 single point on a molecule in its crystal's shape, in VASP (46 atoms): 166 s on 16 vCPUs (AMD EPYC).", "a search of a molecule's shapes, with the learned potential OrbMol-v2, 4 runs (23 to 46 atoms): 25 to 44 s each on 8 vCPUs (Intel Xeon).", "rev-vdW-DF2 relaxation of a molecule in VASP, 4 runs (23 to 46 atoms): 229 to 798 s each on 16 vCPUs (AMD EPYC, Intel Xeon).", "rev-vdW-DF2 force constants of a molecule by finite differences in VASP, 4 runs (23 to 46 atoms): 1,613 to 5,045 s each on 16 vCPUs (AMD EPYC, Intel Xeon).", "single points on a molecule, up to r²SCAN+rVV10, in VASP, 2 runs (23 to 46 atoms): 188 to 569 s each on 16 vCPUs (AMD EPYC).", "single points on a molecule, up to PBE0, in VASP, 2 runs (23 to 46 atoms): 175 to 476 s each on 16 vCPUs (AMD EPYC)."]}